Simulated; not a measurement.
{"formula": "Hf5Co4Ru", "space_group": "P4/mmm", "property": "magnetic ground state among collinear orders", "method": {"name": "r²SCAN", "program": "our DFT code", "known_error": "On metals of V to Ni other than oxides and halides in our tests, it told rightly whether a magnet has a net moment or is an antiferromagnet in 82 of 96, made strong magnets' net moments 14% too large on average, and gave moments to 13 of 22 that have no magnetic order. Its competing phases and elements may have used any of our builds. Put on one zero, their energies agreed within 0.13 meV per atom in nine of ten, but about one magnetic run in fifty ended in another state."}, "notes": ["The moments are spins alone, and a site's is that within a sphere whose radius is about 0.4 of its atom's shortest bond.", "A label such as Hf1 counts that element's sites, in the structure's order.", "The values with spin–orbit coupling rest on a further run, with no atom moved and the spins started along c. All the others leave it out.", "The polarisation is averaged over about 0.1 eV.", "Moments that are too large can reverse the polarisation's sign, as they do in iron.", "r²SCAN puts the magnetic metals Cr, Fe and Co too low in energy beside many of their compounds, so one that has been made can seem unstable, most of all where that element is among its competing phases.", "In our tests r²SCAN made most magnetic metals' net moments too large, a few by over half. A weak moment can be several times too large, and even a large one may not be real."], "caution": "Some of these results are doubtful; see the notes after them.", "values": {"magnetic_order": "ferromagnetic", "kind_of_order_is_decided_in_this_method": true, "net_moment_μB_per_formula_unit": 4.02, "magnetisation_T": 0.29, "site_moments_μB": {"Hf1": -0.19, "Hf2": -0.17, "Hf3": -0.09, "Co1": 1.45, "Co2": 1.44, "Ru": 0.04}, "spin_polarisation_at_fermi_level_percent": 59, "with_spin_orbit": {"sizes_of_spin_moments_μB": {"Hf": 0.14, "Co": 1.45}, "net_spin_moment_μB_per_formula_unit": 4.01}, "without_it_on_the_same_k_points": {"sizes_of_spin_moments_μB": {"Hf": 0.15, "Co": 1.45}, "net_spin_moment_μB_per_formula_unit": 3.91}, "list_of_orders": [{"order": "parallel spins", "energy_meV_per_magnetic_atom": 0}, {"order": "spins opposed in none of the Co1–Co1 pairs at 3.15 Å, none of the Co1–Co2 pairs at 3.17 Å, none of the Co1–Co1 pairs at 3.18 Å and all of the Co2–Co2 pairs at 6.42 Å", "energy_meV_per_magnetic_atom": 10.7}, {"order": "spins opposed in all of the Co1–Co1 pairs at 3.15 Å, none of the Co1–Co2 pairs at 3.17 Å, none of the Co1–Co1 pairs at 3.18 Å and none of the Co2–Co2 pairs at 6.42 Å", "energy_meV_per_magnetic_atom": 21}]}, "structure": {"cell": {"a": 3.183, "c": 15.916}, "sites": [["Hf", "1a", 0, 0, 0], ["Hf", "2g", 0, 0, 0.1988], ["Hf", "2g", 0, 0, 0.3972], ["Co", "2h", 0.5, 0.5, 0.0988], ["Co", "2h", 0.5, 0.5, 0.2982], ["Ru", "1d", 0.5, 0.5, 0.5]], "relaxed_in": "r²SCAN", "starting_structure": "a calculated one from the Alexandria database"}, "ground_state": {"method": "r²SCAN", "program": "our DFT code", "energy_above_hull_meV_per_atom": 8}, "repeats": [{"of": "relaxation and ground state", "report": ["VASP relaxed Hf₅Co₄Ru again in r²SCAN, from our DFT code's structure but with its own starting spins, with VASP's own PAW files and energies of the elements. Our DFT code's values are in brackets.", "It has space group P4/mmm, with a = 3.178 Å (3.183 Å), c = 15.906 Å (15.916 Å), and no atom shifted by more than 0.007 Å within the cell.", "Formation energy: −0.512 eV per atom (−0.495).", "Volume: 16.06 Å³ per atom (16.12).", "Gap: 0.00 eV (0.00).", "Net moment: 3.98 μB per formula unit (4.02).", "Largest site moment: 1.45 μB (1.45).", "Magnetism: ferromagnetic, with a net moment of 3.98 μB per formula unit (μ₀M = 0.288 T). The moments within atomic spheres, whose radii are about 0.4 of each atom's shortest bond and so grow with it, are Hf1 −0.19, Hf2 −0.17, Hf3 −0.09, Co1 1.45, Co2 1.45, Ru 0.04 μB.", "This is the lowest state found from 25 collinear starts (one more did not converge). On the structure relaxed from parallel spins, rougher runs with fewer k-points give the states these energies in meV per Co, by the share of pairs that are opposed: parallel, 0; none of Co1–Co1 at 3.15 Å, none of Co1–Co2 at 3.15 Å and all of Co2–Co2 at 6.41 Å, +12.8; all of Co1–Co1 at 3.15 Å, none of Co1–Co2 at 3.15 Å and none of Co2–Co2 at 6.41 Å, +25. With each relaxed and with the full k-points, the best other state lies 11.3 meV per Co higher. The list leaves out further states, from +32 up."], "run_times": {"this_calculation": ["VASP, r²SCAN single point, 6 runs (10 atoms, light settings): from 9.5 min (32 k-points, spin-polarised) to 1.9 h (256 k-points, spin-polarised) on 4 vCPUs, summing to 3.1 h.", "VASP, r²SCAN single point, 22 runs (spin-polarised): from 10 min (10 atoms, 324 k-points) to 3.5 h (20 atoms, 128 k-points, light settings) on 16 vCPUs, summing to 25 h.", "The learned potential PET-OMat, finite-difference Hessian to precondition DFT's relaxation, 4 runs: from 11 s to 15 s (both of those: 10 atoms) on 4 vCPUs (AMD EPYC), summing to 51 s.", "VASP, r²SCAN relaxation, 4 runs (spin-polarised): from 13 min (10 atoms, 128 k-points, 3 steps) to 2.6 h (20 atoms, 98 k-points, 3 steps) on 16 vCPUs (AMD EPYC), summing to 4.2 h.", "VASP, r²SCAN single point, unfinished (40 atoms, 64 k-points, spin-polarised, light settings): 6.0 h on 16 vCPUs (Intel Xeon).", "VASP, r²SCAN single point with band energies, 2 runs (10 atoms, 324 k-points, bands at 96 k-points, spin-polarised): 19 to 21 min each on 16 vCPUs (AMD EPYC).", "Together these used 594 vCPU-hours."]}}], "notes_on_the_results": {"notes": ["By their coarse meshes of k-points, the list's energies can be several meV off.", "This is the lowest state found from 26 collinear starts. The list's distances and energies, per Co, are from rougher runs with fewer k-points, on the structure relaxed from parallel spins. With the two compared states relaxed and with the full k-points, the best other state lies 9.9 meV per Co higher. The list leaves out further states, from +28 up."]}}